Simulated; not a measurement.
{"formula": "CoCl3F4", "space_group": "P-1", "property": "altermagnetism and spin splitting", "method": {"name": "r²SCAN+U+rVV10 (U = 2.3 eV on Co)", "program": "dft", "known_error": "Its classing of a given order agreed with a second analysis for all 137 antiferromagnets in our tests, so it is as sure as the calculated order and structure."}, "notes": ["The remaining notes are on the crystal's structure and ground state.", "r²SCAN+U+rVV10 can choose the wrong magnetic order, or give one to a crystal that really has none."], "caution": "The crystal's structure or ground state is in some doubt; see the notes after the results.", "values": {"is_altermagnet": false, "largest_spin_moment_within_a_sphere_μB": 3.04}, "structure": {"cell": {"a": 3.861, "b": 9.122, "c": 9.505, "alpha": 60.47, "beta": 92.78, "gamma": 88.34}, "sites": [["Co", "2i", -0.0354, 0.0181, 0.3262], ["Cl", "2i", 0.3324, 0.4094, 0.0369], ["Cl", "2i", 0.43, 0.6, 0.6223], ["Cl", "2i", 0.3074, 0.6175, 0.3032], ["F", "2i", 0.0739, 0.7903, 0.8805], ["F", "2i", 0.0283, 0.8466, 0.5685], ["F", "2i", -0.041, 0.8506, 0.2801], ["F", "2i", 0.5351, 0.9757, 0.6695]], "relaxed_in": "r²SCAN+U+rVV10 (U = 2.3 eV on Co)", "starting_structure": "a calculated one from the Alexandria database"}, "ground_state": {"method": "r²SCAN+U+rVV10", "program": "dft", "energy_above_hull_meV_per_atom": 63, "magnetic_order": "antiferromagnetic"}, "notes_on_the_results": {"notes": ["In the calculated order, spins are opposed in all of the Co–Co pairs at 3.15 Å and in all at 3.86 Å. The real crystal's pattern can be another.", "It isn't an altermagnet, since a translation takes one spin's atoms to the other's, which makes the two spins' bands the same at every k-point. None of the orders that were searched is one.", "The remaining notes are on the crystal's structure and ground state.", "The crystal's relaxation moved far from the starting structure.", "The crystal comes out as a metal with its U, which suits insulators: a U favours moments, and an order of charges or orbitals that would open a gap can be missed."]}}